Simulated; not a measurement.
{"property": "hyperfine couplings of a paramagnetic defect, as ESR and ENDOR would see them", "host": "wurtzite AlN", "formula": "AlN", "defect": "B on a site of Al next to Ca on a site of Al", "symbol": "B_Al–Ca_Al", "charge": 0, "spin_S": "1/2", "method": "Every coupling is calculated by DFT, and not measured, in the plane-wave PAW program VASP 6.6.1 (a patched build), with the tensors as in Szász, Hornos, Marsman and Gali (Phys. Rev. B 88, 075202). Each is under its method's name: the screened hybrid HSE06; DD-PBE0, an unscreened hybrid with a share of 1/ε∞ = 0.236 of exact exchange (with ε∞ from r²SCAN in our DFT code); the meta-GGA r²SCAN; or the GGA PBEsol. With less exact exchange a trapped carrier tends to spread further. The cell has 160 sites, on r²SCAN's lattice from our DFT code, with the Γ point alone, a cutoff of 400 eV and the PAW files Al_GW, B, Ca_sv_GW and N. The starting structure and the spin came from an earlier search over sites, shapes and spins, in r²SCAN and HSE06 in our DFT code. HSE06 relaxed it at that spin, aiming at forces under 0.05 eV/Å. Each method was then made self-consistent at that one structure and spin, from HSE06's orbitals. To show the one k-point's error, which is probably smaller in the hybrids, PBEsol was also run on a 2×2×2 Monkhorst–Pack mesh. The contact term includes VASP's perturbative term for the core's polarisation at B and N, which VASP finds with a GGA's potential in every method. It leaves out the frozen core's polarisation at Al and Ca. The calculation is scalar-relativistic, with no spin–orbit coupling, and so has no g shift and no orbital term. It has no vibrations either. Nuclear spins, moments and abundances are from EasySpin's table, after Stone (IAEA INDC(NDS)-0658 and 0650).", "lab_check": "For nuclei other than transition-metal guests' own, the method passed its check against 73 measured couplings of 45 centres: HSE06's median error in a coupling's size was 7%, with 65 within 30%. DD-PBE0's was 7%, r²SCAN's 10% and PBEsol's 19%. HSE06's median error in 16 measured quadrupole couplings' sizes was 8%, and 58 of 71 centres had the point group of their source's model. Signs weren't checked, and many of the measured values were read from abstracts or from others' tables. Another 8 measured centres have no finished calculation.", "known_error": "In tests in HSE06 on a few centres, the largest coupling of the atom with the most spin changed by up to 7% in a cell twice as large (5 centres, in SiC, AlN, Si₃N₄ and HfO₂), by up to 3% with a higher cutoff and finer grids (9 centres), and by under 1% when relaxed further (10). In the first two of those tests, weaker couplings changed by up to 11% and 6%. All of those were at the Γ point. For five more centres in smaller cells of InGaZnO₄, In₂O₃ and ZnO, three of them at a mean-value point, the higher cutoff and finer grids changed none by over 4%. In narrower gaps the spin reaches further, and the errors are larger: for Se⁺ in Si, in PBEsol, 512 sites on a mesh changed the nearest Si's coupling by about 20%, and a weaker one by over a factor of two. Each PAW file was tested on a few small radicals or free ions, against all-electron X2C in PySCF in the same functional, with the coupling's operator by our own code. Each isotope below has VASP's error in a for the worst test with s-like spin, and for the worst with pure p or d spin, whose a comes from polarisation alone, where there was such a test. Those errors are percentages of the all-electron HSE06 value, and a positive one lies on the side away from zero. With p or d spin, much of r²SCAN's and PBEsol's difference from HSE06 in a is this error in the core's treatment, so b and the atoms' spins compare the functionals more fairly. The field gradients weren't tested in that way. Quadrupole couplings of B, Zn, Ga, Ge and In may be somewhat off. Searching 61 defects again, with three times the random moves, found a lower state at 7 of their 183 stable charges (4%).", "definitions": "Couplings are for H = S·A·I, with the state's whole spin S, and include the sign of the isotope's magnetic moment. The isotropic part a is the contact term. The axial part b is half of the dipolar principal value of largest size, so an axial tensor has a + 2b along its axis and a − b across it. At g = 2, 28.0 MHz splits a line by 1 mT. Vzz is the electric field gradient's principal value of largest size, and η is |Vxx − Vyy|/|Vzz|. In the methods other than HSE06, b and Vzz are from the principal values whose axes lie nearest to HSE06's. An atom's spin is the net spin, in electrons, of all the space that is nearer to it than to any other atom, so a vacancy's is shared among its neighbours. The parts by angular momentum are those within its PAW sphere, which misses much of a diffuse orbital and can take in some of a neighbour's. Places are in Å from the defect's middle. They and the axes are in the Cartesian frame of the primitive cell below. A small v is a vacancy.", "notes": ["The quadrupole coupling of Al may be somewhat too small, through its PAW file."], "structure_in_HSE06": {"in_words": "One B lies 0.65 Å from a 4-fold site of Al, with 3 N at 1.44 to 1.54 Å. One Ca lies on a 4-fold site of Al, with 4 N at 2.19 to 2.26 Å. Those two atoms are 3.18 Å apart.", "atoms_as_element_x_y_z_spin": ["B 0.99 0.58 -1.10 0.00", "Ca -0.99 -0.58 1.10 0.00", "N 0.83 0.48 0.33 0.02", "N 0.55 1.88 -1.79 0.01", "N 1.89 -0.47 -1.79 0.01", "N -2.88 0.40 0.58 0.00", "N -1.11 -2.71 0.58 0.00", "N -1.10 -0.63 3.36 0.00", "Al 3.60 0.30 -1.23 0.00", "Al 2.07 2.98 -1.23 0.00", "N -1.37 -0.79 -1.87 0.82"]}, "spin_on_all_atoms_by_element": {"HSE06": {"Al": 0.01, "B": 0.0, "Ca": 0.0, "N": 0.99}, "DD-PBE0": {"Al": 0.01, "B": 0.0, "Ca": 0.0, "N": 0.99}, "r²SCAN": {"Al": 0.0, "B": 0.0, "Ca": 0.0, "N": 1.0}, "PBEsol": {"Al": 0.02, "B": 0.0, "Ca": 0.0, "N": 0.98}, "PBEsol on the mesh": {"Al": 0.02, "B": 0.0, "Ca": 0.0, "N": 0.97}}, "isotopes": {"¹¹B": {"I": "3/2", "γ/2π_MHz/T": 13.663, "Q_barn": 0.04059, "natural_abundance_percent": 80.1, "tests_on_radicals": {"with s-like spin": {"all_electron_a_in_HSE06_MHz": 375, "VASP's_error_percent": {"HSE06": 1, "r²SCAN": 2, "PBEsol": 4}}, "with pure p spin": {"all_electron_a_in_HSE06_MHz": -22.0, "VASP's_error_percent": {"HSE06": 99, "r²SCAN": -81, "PBEsol": 5}}, "VASP's_error_in_b_in_HSE06_percent": 2}}, "⁴³Ca": {"I": "7/2", "γ/2π_MHz/T": -2.869, "Q_barn": -0.0408, "natural_abundance_percent": 0.135, "tests_on_radicals": {"with s-like spin": {"all_electron_a_in_HSE06_MHz": -299, "VASP's_error_percent": {"HSE06": 2, "r²SCAN": 3, "PBEsol": 3}}, "VASP's_error_in_b_in_HSE06_percent": -3}}, "¹⁴N": {"I": "1", "γ/2π_MHz/T": 3.078, "Q_barn": 0.02044, "natural_abundance_percent": 99.632, "tests_on_radicals": {"with s-like spin": {"all_electron_a_in_HSE06_MHz": 127, "VASP's_error_percent": {"HSE06": 2, "r²SCAN": 13, "PBEsol": 5}}, "with pure p spin": {"all_electron_a_in_HSE06_MHz": 26.2, "VASP's_error_percent": {"HSE06": 6, "r²SCAN": 67, "PBEsol": 22}}, "VASP's_error_in_b_in_HSE06_percent": 3}}, "²⁷Al": {"I": "5/2", "γ/2π_MHz/T": 11.103, "Q_barn": 0.1466, "natural_abundance_percent": 100.0, "tests_on_radicals": {"with s-like spin": {"all_electron_a_in_HSE06_MHz": 640, "VASP's_error_percent": {"HSE06": -1, "r²SCAN": -5, "PBEsol": 0}}, "with pure p spin": {"all_electron_a_in_HSE06_MHz": -118, "VASP's_error_percent": {"HSE06": 4, "r²SCAN": 11, "PBEsol": -4}}, "VASP's_error_in_b_in_HSE06_percent": 0}}}, "about_the_shells": "No symmetry was imposed on the runs. The approximate point group has those of the crystal's operations that keep the nearby atoms within 0.07 Å (0.2 Å in a flexible network, if its bonds match), and the main spins and their couplings within 15%, in HSE06 or on a mesh if one was run. Spins and tensors are averaged over it, since the supercell and its k-point often have less symmetry than the defect. Where they split like nuclei by more than that, the group found is too low. A shell is the nuclei of one element that lie about as far from the defect's middle and whose principal values match within about 5% of the largest, by symmetry or by chance. Its values are their mean, and its place, neighbours and axis are those of one of them. Only the defect's own atoms, those with the most spin and the most strongly coupled are given, and none that lies nearly as close to the defect's image in the next cell. The values are for one frozen structure, whose spin can be gathered on fewer atoms than ESR finds. A real centre that hops or tunnels between like distortions shows their average, and one on another of the host's sites may differ.", "approximate_point_group": "Cs", "shells": [{"nucleus": "¹¹B", "count": 1, "role": "the defect's own", "place_Å": "0.99 0.58 -1.10", "from_the_nearest_atom_with_the_most_spin_Å": 2.84, "neighbours": "3 N at 1.44 to 1.54 Å", "spin_on_each_atom": {"HSE06": -0.001, "DD-PBE0": -0.001, "r²SCAN": -0.003, "PBEsol": 0.002, "PBEsol on the mesh": 0.002}, "spin_in_its_sphere_in_HSE06": {"p": -0.004}, "isotropic_a_MHz": {"HSE06": 0.41, "DD-PBE0": 0.46, "r²SCAN": 0.1, "PBEsol": 1.44, "PBEsol on the mesh": 0.67}, "core's_part_of_a_in_HSE06_MHz": 0.82, "axial_b_MHz": {"HSE06": 0.58, "DD-PBE0": 0.57, "r²SCAN": 0.43, "PBEsol": 0.56, "PBEsol on the mesh": 0.55}, "principal_values_in_HSE06_MHz": [1.57, -0.26, -0.09], "axis_of_b_in_HSE06": "0.83 0.48 0.29", "quadrupole_coupling_eQVzz/h_MHz": {"HSE06": 3.42, "DD-PBE0": 3.41, "r²SCAN": 3.39, "PBEsol": 3.14, "PBEsol on the mesh": 3.14}, "η_in_HSE06": 0.29}, {"nucleus": "⁴³Ca", "count": 1, "role": "the defect's own", "place_Å": "-0.99 -0.58 1.10", "from_the_nearest_atom_with_the_most_spin_Å": 3.0, "neighbours": "4 N at 2.19 to 2.26 Å", "spin_on_each_atom": {"HSE06": 0.001, "DD-PBE0": 0.001, "r²SCAN": 0.0, "PBEsol": 0.001, "PBEsol on the mesh": 0.001}, "isotropic_a_MHz": {"HSE06": 0.53, "DD-PBE0": 0.52, "r²SCAN": 0.34, "PBEsol": 0.3, "PBEsol on the mesh": -0.09}, "axial_b_MHz": {"HSE06": -0.24, "DD-PBE0": -0.24, "r²SCAN": -0.27, "PBEsol": -0.43, "PBEsol on the mesh": -0.41}, "principal_values_in_HSE06_MHz": [0.8, 0.74, 0.04], "axis_of_b_in_HSE06": "0.43 0.25 0.87", "quadrupole_coupling_eQVzz/h_MHz": {"HSE06": -1.81, "DD-PBE0": -1.81, "r²SCAN": -1.81, "PBEsol": -1.76, "PBEsol on the mesh": -1.75}, "η_in_HSE06": 0.12}, {"nucleus": "¹⁴N", "count": 1, "role": "the one with the most spin in HSE06", "place_Å": "-1.37 -0.79 -1.87", "neighbours": "3 Al at 1.91 to 1.92 Å", "spin_on_each_atom": {"HSE06": 0.823, "DD-PBE0": 0.821, "r²SCAN": 0.793, "PBEsol": 0.689, "PBEsol on the mesh": 0.69}, "spin_in_its_sphere_in_HSE06": {"s": 0.019, "p": 0.514}, "isotropic_a_MHz": {"HSE06": 25.1, "DD-PBE0": 24.6, "r²SCAN": 47.7, "PBEsol": 18.1, "PBEsol on the mesh": 18.1}, "core's_part_of_a_in_HSE06_MHz": -36.9, "axial_b_MHz": {"HSE06": 37.1, "DD-PBE0": 37.1, "r²SCAN": 36.4, "PBEsol": 30.9, "PBEsol on the mesh": 31.0}, "principal_values_in_HSE06_MHz": [99.3, -12.1, -11.9], "axis_of_b_in_HSE06": "0.83 0.48 0.30", "quadrupole_coupling_eQVzz/h_MHz": {"HSE06": 5.65, "DD-PBE0": 5.65, "r²SCAN": 5.44, "PBEsol": 4.7, "PBEsol on the mesh": 4.73}, "η_in_HSE06": 0.05}, {"nucleus": "²⁷Al", "count": 2, "place_Å": "-1.13 -2.58 -1.24", "from_the_nearest_atom_with_the_most_spin_Å": 1.91, "neighbours": "4 N at 1.82 to 1.91 Å", "spin_on_each_atom": {"HSE06": 0.0, "DD-PBE0": 0.0, "r²SCAN": -0.002, "PBEsol": 0.001, "PBEsol on the mesh": 0.001}, "spin_in_its_sphere_in_HSE06": {"s": -0.003, "p": -0.005, "d": 0.004}, "isotropic_a_MHz": {"HSE06": -26.0, "DD-PBE0": -25.9, "r²SCAN": -26.7, "PBEsol": -21.8, "PBEsol on the mesh": -21.6}, "axial_b_MHz": {"HSE06": 1.27, "DD-PBE0": 1.27, "r²SCAN": 0.97, "PBEsol": 0.88, "PBEsol on the mesh": 0.9}, "principal_values_in_HSE06_MHz": [-27.7, -26.9, -23.5], "axis_of_b_in_HSE06": "-0.27 0.89 -0.36", "quadrupole_coupling_eQVzz/h_MHz": {"HSE06": 5.55, "DD-PBE0": 5.54, "r²SCAN": 5.11, "PBEsol": 4.88, "PBEsol on the mesh": 4.85}, "η_in_HSE06": 0.49}, {"nucleus": "²⁷Al", "count": 1, "place_Å": "-1.14 -0.65 -3.77", "from_the_nearest_atom_with_the_most_spin_Å": 1.92, "neighbours": "4 N at 1.87 to 1.92 Å", "spin_on_each_atom": {"HSE06": 0.002, "DD-PBE0": 0.002, "r²SCAN": 0.0, "PBEsol": 0.003, "PBEsol on the mesh": 0.003}, "spin_in_its_sphere_in_HSE06": {"s": -0.003, "p": -0.005, "d": 0.004}, "isotropic_a_MHz": {"HSE06": -24.6, "DD-PBE0": -24.5, "r²SCAN": -25.2, "PBEsol": -20.4, "PBEsol on the mesh": -20.5}, "axial_b_MHz": {"HSE06": 1.11, "DD-PBE0": 1.11, "r²SCAN": 0.94, "PBEsol": 0.92, "PBEsol on the mesh": 0.97}, "principal_values_in_HSE06_MHz": [-26.0, -25.4, -22.4], "axis_of_b_in_HSE06": "-0.46 -0.27 0.84", "quadrupole_coupling_eQVzz/h_MHz": {"HSE06": 5.26, "DD-PBE0": 5.26, "r²SCAN": 4.9, "PBEsol": 4.56, "PBEsol on the mesh": 4.57}, "η_in_HSE06": 0.08}, {"nucleus": "¹⁴N", "count": 2, "place_Å": "-4.26 -0.66 -1.87", "from_the_nearest_atom_with_the_most_spin_Å": 2.9, "neighbours": "4 Al at 1.87 to 1.89 Å", "spin_on_each_atom": {"HSE06": 0.042, "DD-PBE0": 0.042, "r²SCAN": 0.048, "PBEsol": 0.06, "PBEsol on the mesh": 0.057}, "spin_in_its_sphere_in_HSE06": {"s": 0.002, "p": 0.032}, "isotropic_a_MHz": {"HSE06": 3.69, "DD-PBE0": 3.63, "r²SCAN": 4.68, "PBEsol": 2.57, "PBEsol on the mesh": 2.75}, "core's_part_of_a_in_HSE06_MHz": -2.29, "axial_b_MHz": {"HSE06": 2.46, "DD-PBE0": 2.48, "r²SCAN": 2.8, "PBEsol": 3.2, "PBEsol on the mesh": 3.04}, "principal_values_in_HSE06_MHz": [8.62, 1.23, 1.22], "axis_of_b_in_HSE06": "1.00 -0.05 0.02", "quadrupole_coupling_eQVzz/h_MHz": {"HSE06": -0.26, "DD-PBE0": -0.26, "r²SCAN": -0.27, "PBEsol": -0.26, "PBEsol on the mesh": -0.26}, "η_in_HSE06": 0.46}, {"nucleus": "²⁷Al", "count": 2, "place_Å": "-2.67 -5.15 -1.23", "from_the_nearest_atom_with_the_most_spin_Å": 4.59, "neighbours": "4 N at 1.88 to 1.90 Å", "spin_on_each_atom": {"HSE06": 0.004, "DD-PBE0": 0.004, "r²SCAN": 0.004, "PBEsol": 0.005, "PBEsol on the mesh": 0.005}, "spin_in_its_sphere_in_HSE06": {"p": 0.002, "d": 0.001}, "isotropic_a_MHz": {"HSE06": 3.23, "DD-PBE0": 3.37, "r²SCAN": 3.96, "PBEsol": 2.84, "PBEsol on the mesh": 4.2}, "axial_b_MHz": {"HSE06": 1.14, "DD-PBE0": 1.16, "r²SCAN": 1.27, "PBEsol": 1.42, "PBEsol on the mesh": 1.41}, "principal_values_in_HSE06_MHz": [5.51, 2.1, 2.08], "axis_of_b_in_HSE06": "-0.02 0.93 -0.37", "quadrupole_coupling_eQVzz/h_MHz": {"HSE06": 1.02, "DD-PBE0": 1.02, "r²SCAN": 0.99, "PBEsol": 0.99, "PBEsol on the mesh": 0.93}, "η_in_HSE06": 0.83}, {"nucleus": "¹⁴N", "count": 1, "place_Å": "0.83 0.48 0.33", "from_the_nearest_atom_with_the_most_spin_Å": 3.36, "neighbours": "1 B at 1.44 Å, 2 Al at 1.89 Å and 1 Ca at 2.25 Å", "spin_on_each_atom": {"HSE06": 0.023, "DD-PBE0": 0.023, "r²SCAN": 0.029, "PBEsol": 0.038, "PBEsol on the mesh": 0.042}, "spin_in_its_sphere_in_HSE06": {"s": 0.001, "p": 0.017}, "isotropic_a_MHz": {"HSE06": 1.27, "DD-PBE0": 1.23, "r²SCAN": 1.92, "PBEsol": 1.05, "PBEsol on the mesh": 1.17}, "core's_part_of_a_in_HSE06_MHz": -1.26, "axial_b_MHz": {"HSE06": 1.34, "DD-PBE0": 1.36, "r²SCAN": 1.67, "PBEsol": 1.98, "PBEsol on the mesh": 2.18}, "principal_values_in_HSE06_MHz": [3.96, -0.11, -0.04], "axis_of_b_in_HSE06": "0.82 0.47 0.32", "quadrupole_coupling_eQVzz/h_MHz": {"HSE06": 0.99, "DD-PBE0": 0.99, "r²SCAN": 1.02, "PBEsol": 0.84, "PBEsol on the mesh": 0.83}, "η_in_HSE06": 0.26}], "agreement_between_methods": {"about": "Each is against HSE06. The overlap is 1 − Σ|s − s′|/Σ(|s| + |s′|) over all atoms, and is 1 where their spins are the same. The counts and the mean are over the shells above that have a principal value of 5 MHz or more in HSE06, and the mean is of the changes' sizes, in the principal value whose axis lies nearest to that of HSE06's largest. DD-PBE0 has nearly HSE06's share of exact exchange in this host, so their agreement is little test.", "DD-PBE0": {"overlap_of_the_atoms'_spins": 1.0, "shells_with_the_same_sign_of_a": "5 of 5", "same_strongest_shell": true, "mean_change_in_the_largest_principal_value_percent": 1}, "r²SCAN": {"overlap_of_the_atoms'_spins": 0.96, "shells_with_the_same_sign_of_a": "5 of 5", "same_strongest_shell": true, "mean_change_in_the_largest_principal_value_percent": 12}, "PBEsol": {"overlap_of_the_atoms'_spins": 0.87, "shells_with_the_same_sign_of_a": "5 of 5", "same_strongest_shell": true, "mean_change_in_the_largest_principal_value_percent": 12}}, "host_crystal": {"space_group": "P6_3mc", "primitive_cell_Å": ["3.1071 0.0000 0.0000", "-1.5536 2.6908 0.0000", "0.0000 0.0000 4.9789"], "supercell_matrix": [[-4, 0, 0], [1, -2, 2], [2, 5, 0]], "nearest_image_Å": 12.4}, "run_times": ["a rough start in PBEsol or PBEsol+U, an HSE06 relaxation, and the couplings in HSE06 and then in the three other methods, and in PBEsol on a mesh, in VASP (160 atoms): 2,814 s on 16 vCPUs (Intel Xeon)."]}